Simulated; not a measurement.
{"formula": "BaSc2P2", "space_group": "P-3m1", "property": "relaxed structure and formation energy", "method": {"name": "r²SCAN+rVV10", "program": "dft", "known_error": "On compounds with a large volume per atom in our tests, it missed measured formation enthalpies by 0.06 eV per atom and volumes by 1.7% on average. Its competing phases and elements may have used any of our builds. Put on one zero, their energies agreed within 0.13 meV per atom in nine of ten, but about one magnetic run in fifty ended in another state."}, "notes": ["A learned potential took the relaxation's first steps, and DFT finished it. No distortion of lower symmetry was looked for, except any that an order of spins or orbitals brings, so the crystal may be unstable against one.", "The hull is built from a list of measured and predicted phases of these elements, in the same method. Most of those were relaxed by a learned potential and then loosely by DFT, which in a few left the potential's cell as it was.", "In our tests the cohesive energies of 22 transition metals missed by 0.4 eV per atom on average, and a compound carries its elements' errors in proportion.", "The states at the Fermi level are averaged over about 0.1 eV.", "Our list of phases has no other structure of this formula, so none was compared."], "caution": "Some of these results are doubtful; see the notes after them.", "values": {"formation_energy_eV_per_atom": -1.286, "energy_above_hull_meV_per_atom": 97, "cohesive_energy_eV_per_atom": 4.84, "band_gap_eV": 0.0, "states_at_fermi_level_per_eV_per_atom": 0.53, "unenhanced_sommerfeld_coefficient_mJ_per_K2_per_mol_of_atoms": 1.24, "density_g_per_cm3": 3.73, "volume_Å3_per_atom": 25.74, "magnetic_order": "antiferromagnetic", "kind_of_order_is_decided_in_this_method": true, "net_moment_μB_per_formula_unit": 0.0, "dimensions_of_bonding": 3, "is_polar": false, "nearest_neighbours_Å": {"Sc–P": 2.62, "Ba–P": 3.33}, "neighbours": {"Ba": "6 P at 3.33 Å [BaP₆ octahedron, angles 81 to 99°]", "Sc": "4 P (3 at 2.62 and 1 at 2.72 Å) and 3 Sc at 3.19 Å [ScP₄ tetrahedron]", "P": "4 Sc (3 at 2.62 and 1 at 2.72 Å) and 3 Ba at 3.33 Å"}, "shortest_distances_of_other_pairs_Å": {"Ba–Sc": 3.87}, "lowest_mixture_of_other_formulas": [{"formula": "Sc3P2", "space_group": "Pnma", "share_of_atoms": 0.625, "formation_energy_eV_per_atom": -1.442, "structure_is_from": "the Materials Project"}, {"formula": "Ba5P3", "space_group": "P6_3/mcm", "share_of_atoms": 0.2, "formation_energy_eV_per_atom": -1.191, "structure_is_by_analogy": true}, {"formula": "Ba3ScP3", "space_group": "Pnma", "share_of_atoms": 0.175, "formation_energy_eV_per_atom": -1.392, "structure_is_by_analogy": true}], "energy_above_that_mixture_meV_per_atom": 97}, "structure": {"cell": {"a": 4.348, "c": 7.862}, "sites": [["Ba", "1a", 0, 0, 0], ["Sc", "2d", "1/3", "2/3", 0.3752], ["P", "2d", "1/3", "2/3", 0.721]], "relaxed_in": "r²SCAN+rVV10", "before_relaxation": {"source": "a calculated one from the Open Quantum Materials Database", "space_group": "P-3m1", "cell": {"a": 4.358, "c": 7.92}, "sites": [["Ba", "1a", 0, 0, 0], ["Sc", "2d", "1/3", "2/3", 0.3745], ["P", "2d", "1/3", "2/3", 0.7193]]}}, "notes_on_the_results": {"notes": ["Through its 6 P, Ba shares edges with 6 Ba and 6 Sc, and corners with 12 Sc. Through its 4 P, Sc shares edges with 3 Ba and 3 Sc, and corners with 6 Ba and 6 Sc (Sc–P–Sc 112°).", "The formation energy is relative to bcc Ba, hcp Sc (ferromagnetic in r²SCAN+rVV10, unlike the real metal; the moments lower that metal by about 40 meV per Sc atom) and black P (measured enthalpies usually start from red P or else from white P, which lies higher).", "DFT often gives a metal weak moments that the real one lacks, so this one's may not be real.", "In its magnetic order, a distortion strains the crystal by up to 1.5% and shifts atoms by up to 0.06 Å, which is averaged out in the structure that is given."]}, "run_times": {"relaxation_and_ground_state": ["The learned potential PET-MAD, first guess at the structure, which DFT may not use (5 atoms): 10 s on 4 vCPUs (AMD EPYC).", "r²SCAN+rVV10 single point, 6 runs (5 atoms): from 6 s (81 k-points, spin-polarised) to 13 s (320 k-points, spin-polarised, light settings) on 4 vCPUs, summing to 50 s.", "r²SCAN+rVV10 single point, 9 runs (spin-polarised): from 6 s (10 atoms, 192 k-points, light settings) to 29 s (10 atoms, 486 k-points) on 16 vCPUs, summing to 2.4 min.", "r²SCAN+rVV10 relaxation, 2 runs (spin-polarised): 10 s (5 atoms, 375 k-points, 5 steps) and 37 s (10 atoms, 168 k-points, 6 steps) on 16 vCPUs (Intel Xeon).", "r²SCAN+rVV10 single point with band energies (10 atoms, 486 k-points, bands at 252 k-points, spin-polarised): 43 s on 16 vCPUs (Intel Xeon).", "Together these used 66 vCPU-minutes."]}}